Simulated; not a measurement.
{"formula": "BaPdO3", "space_group": "R-3m", "property": "effective masses", "method": {"name": "r²SCAN without spin–orbit coupling or phonons, as the bare bands' conductivity masses, averaged over each edge's carriers at 300 K", "program": "The DFT code and BoltzTraP2 26.3.1"}, "notes": ["A carrier's mass is the harmonic mean over directions.", "The distance to the next band is the least at one k-point, among the states within 0.1 eV of the edge.", "Coordinates of k are in the reciprocal axes of the conventional cell."], "caution": "Some of these results are doubtful; see the notes after them.", "structure": {"cell": {"a": 5.758, "c": 22.634}, "sites": [["Ba", "3a", 0, 0, 0], ["Ba", "6c", 0, 0, 0.2289], ["Pd", "3b", 0, 0, 0.5], ["Pd", "6c", 0, 0, 0.3833], ["O", "9e", 0.5, 0, 0], ["O", "18h", 0.1511, 0.8489, 0.5592]], "relaxed_in": "r²SCAN", "starting_structure": "a calculated one from the Alexandria database"}, "values": {"electron_mass_mₑ": 1.5, "electron_masses_by_direction_mₑ": {"in the ab plane": 1.1, "along c": 7.9}, "electron_density_of_states_mass_mₑ": 5.1, "effective_density_of_conduction_states_at_300_K_per_cm3": 2.9e+20, "conduction_bottom_at": "near k = (0.3, 0.37, 0.67)", "distance_to_the_next_conduction_band_eV": 0.52, "hole_mass_mₑ": 2.8, "hole_masses_by_direction_mₑ": {"in the ab plane": 2.3, "along c": 4.6}, "hole_density_of_states_mass_mₑ": 4.5, "effective_density_of_valence_states_at_300_K_per_cm3": 2.4e+20, "valence_top_at": "zone-boundary point k = (0, 0, 1.5)", "distance_to_the_next_valence_band_eV": 0.0}, "ground_state": {"method": "r²SCAN", "program": "dft", "energy_above_hull_meV_per_atom": 57, "magnetic_order": "none"}, "notes_on_the_results": {"notes": ["Two bands meet at the valence top, to within 5 meV.", "The gap of these bands, 0.70 eV, is well under HSE06's with spin–orbit coupling, 1.97, so their edges may be other states than the real ones, or have other shapes.", "The remaining notes are on the crystal's structure and ground state.", "The crystal lies 57 meV per atom above another structure of this formula, one built by analogy with a form of BaMnO₃, in space group P6_3cm.", "In our tests on compounds of Rh, Ir, Pd, Pt or Au with oxygen or a halogen, so narrow a gap in r²SCAN was typically 45 to 65% narrower than HSE06's, which may itself be too wide."], "on_the_method": {"known_error": "These bands' gap is far from HSE06's, which our tests don't cover, and a light band's mass can then be off by a factor of two or more."}}, "run_times": {"this_property": ["r²SCAN single point with band energies, 2 runs (15 atoms, 108 k-points): 16 s (bands at 1 k-point) and 24 s (bands at 32 k-points) on 4 vCPUs (Intel Xeon).", "r²SCAN single point with band energies, 4 runs (15 atoms, 108 k-points): from 15 s (bands at 228 k-points) to 36 s (bands at 320 k-points) on 16 vCPUs (Intel Xeon), summing to 85 s.", "BoltzTraP2, band interpolation and Boltzmann transport (15 atoms, 5 bands, 431 irreducible k-points): 4 s on 4 vCPUs (AMD EPYC).", "Together these used 26 vCPU-minutes."]}}